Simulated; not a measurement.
{"formula": "La8CoAu2", "space_group": "C2/m", "property": "plasma frequency and Fermi velocity", "method": {"name": "r²SCAN", "program": "The DFT code and BoltzTraP2 26.3.1", "known_error": "In our tests on 28 metals, its plasma frequencies missed the measured ones by 13% in the median and were mostly too high, most of all in the magnets Fe and FeSn, at 1.7 and 2.6 times the measured."}, "notes": ["BoltzTraP2 interpolated the bands from 1278 irreducible k-points. The sums over the Fermi surface are at 300 K, without spin–orbit coupling. The plasma frequency is Drude's, unscreened. All electrons are taken to have one mean free path λ, which isn't calculated. Correlations that make electrons heavier are left out.", "These are the figures of the magnetic order that is given, and can change much with that order.", "The remaining notes are on the crystal's structure and ground state.", "r²SCAN puts the magnetic metals Cr, Fe and Co too low in energy beside many of their compounds, so one that has been made can seem unstable, most of all where that element is among its competing phases.", "r²SCAN can give a metal moments that are too large, or that the real one lacks, and can choose the wrong order."], "structure": {"cell": {"a": 19.367, "b": 3.987, "c": 9.312, "beta": 93.53}, "sites": [["La", "4i", 0.0905, 0, 0.5134], ["La", "4i", 0.1535, 0, 0.9916], ["La", "4i", 0.2766, 0, 0.6621], ["La", "4i", 0.4951, 0, 0.807], ["Co", "2a", 0, 0, 0], ["Au", "4i", 0.3361, 0, 0.2651]], "relaxed_in": "r²SCAN", "starting_structure": "a calculated one from the Alexandria database"}, "values": {"plasma_frequency_eV": 1.98, "rms_fermi_velocity_1e5_m_per_s": 2.23, "resistivity_times_mean_free_path_1e-16_ohm_m2": 30.4, "lowest_plasma_frequency_eV": 1.83, "highest_plasma_frequency_eV": 2.17, "resistivity_times_mean_free_path_along_best_axis_1e-16_ohm_m2": 26.9, "resistivity_times_mean_free_path_along_worst_axis_1e-16_ohm_m2": 33.4, "spin_polarisation_of_current_percent": 14}, "ground_state": {"method": "r²SCAN", "program": "dft", "energy_above_hull_meV_per_atom": 48, "magnetic_order": "ferromagnetic", "kind_of_order_is_decided_in_this_method": false}, "notes_on_the_results": {"notes": ["The plasma frequency is 2.17 eV along b, 1.92 at 22° from [101] and 1.83 at 17° from [10−1], with a root mean square of 1.98.", "The resistivity times λ is 26.9 × 10⁻¹⁶ Ω m² along b, 31.6 at 21° from the normal to the ab plane and 33.4 at 4° from [10−1], with a harmonic mean of 30.4.", "The mean plasma frequency is 1.50 eV for the majority spin and 1.30 eV for the minority spin, which add in squares. In these sums the two spins have 0.58 and 0.40 states per eV and atom, with root-mean-square velocities of 2.19 and 2.28 × 10⁵ m/s. With one relaxation time, the current's spin polarisation is 14%, in favour of the majority spin."]}, "run_times": {"this_property": ["r²SCAN single point with band energies, 8 runs (11 atoms, 270 k-points, spin-polarised): from 91 s (bands at 69 k-points) to 2.8 min (bands at 639 k-points) on 16 vCPUs (AMD EPYC), summing to 18 min.", "BoltzTraP2, band interpolation and Boltzmann transport, 4 runs (11 atoms, 17 bands): from 3 s (69 irreducible k-points) to 10 s (1,278 irreducible k-points) on 4 vCPUs (AMD EPYC), summing to 21 s.", "Together these used 4.7 vCPU-hours."]}}